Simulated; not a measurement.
{"formula": "Ta6NbIr", "space_group": "Cmmm", "property": "orbital make-up of the electronic states", "method": {"name": "r²SCAN, with Löwdin's projections of the states", "program": "our DFT code", "known_error": "In our tests on 61 crystals, our DFT code and VASP agreed within 0.05 eV on a centre and 1 point on a share nine times in ten, but another choice of orbitals often changes a share by 10 to 60% of itself, and typically moves a centre by 0.1 eV, or by 0.3 for an early metal's d and 0.7 for a metal's p."}, "notes": ["Our DFT code projects the states on free atoms' orbitals, made orthogonal by Löwdin's method, and our own script averages over energy, so counts and shares are approximate.", "A shell's centre is the mean energy of the middle 80% of its filled states, over all its element's atoms, and its marks are the means around their 10% and 90% points. Its count includes its share of the bonds, so a formally empty shell has one too.", "Energies are from the Fermi level, and states are counted down to −12 eV, or −17 for Ta 5d and Nb 4d. A shell may have gaps between its marks, so its centre is a mean and needn't be a level. Weight in a distant band can pull a mark far out, and the centre too.", "Densities of states are of both spins, and are converged to about 5%, except beside narrow peaks and in dips. Those at the Fermi level are averaged over about 0.1 eV, so beside a steep edge they take in its tail.", "The rest of the states lies in shells that aren't named, such as most elements' outer s, or in no orbital, as between the atoms. Most metals' empty p shells aren't projected on, so their neighbours' counts and shares take in part of that weight.", "These states are calculated without spin–orbit coupling, which would split Ir 5d and Ta 5d."], "values": {"filled_shells": {"Ta 5d": {"electrons_per_atom": 4.0, "centre_eV": -2.0, "lower_mark_eV": -4.4, "upper_mark_eV": -0.4}, "Nb 4d": {"electrons_per_atom": 4.4, "centre_eV": -1.84, "lower_mark_eV": -4.2, "upper_mark_eV": -0.4}, "Ir 5d": {"electrons_per_atom": 7.8, "centre_eV": -3.6, "lower_mark_eV": -4.8, "upper_mark_eV": -1.8}}, "states_at_the_fermi_level_per_eV_per_atom": 0.94, "mean_states_per_eV_per_atom_in_ranges_from_the_fermi_level": {"−1.5 to 0 eV": 1.21, "−0.3 to 0 eV": 1.03, "0 to 0.3 eV": 0.72, "0 to 1.5 eV": 0.66}, "shares_at_the_fermi_level_percent": {"Ta 5d": 68, "Nb 4d": 15, "Ir 5d": 4, "the rest": 13}, "states_at_the_fermi_level_per_eV_per_atom_of_its_element": {"Ta 5d": 0.85, "Nb 4d": 1.11, "Ir 5d": 0.33}}, "structure": {"cell": {"a": 6.534, "b": 9.186, "c": 4.62}, "sites": [["Ta", "4e", 0.25, 0.25, 0], ["Ta", "4h", 0.2511, 0, 0.5], ["Ta", "4j", 0, 0.2479, 0.5], ["Nb", "2a", 0, 0, 0], ["Ir", "2b", 0.5, 0, 0]], "relaxed_in": "r²SCAN", "starting_structure": "a calculated one from the Alexandria database"}, "ground_state": {"method": "r²SCAN", "program": "our DFT code", "energy_above_hull_meV_per_atom": 40, "magnetic_order": "none"}, "notes_on_the_results": {"notes": ["Within 1.5 eV of the Fermi level the density of states, per eV and atom and averaged over about 0.1 eV, is highest (1.33) at −1.10 eV. It stays above half of that from −2.03 to +0.18 eV, which reaches beyond those 1.5 eV. Within 1.5 eV of the Fermi level it is lowest (0.30) at +0.50 eV."]}, "run_times": {"this_property": ["Our DFT code, r²SCAN single point with density of states (8 atoms, 392 k-points, 2,366-point k-mesh for the density of states): 23 s on 16 vCPUs (AMD EPYC)."]}}